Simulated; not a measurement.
{"formula": "Sc7Cu2Se2", "space_group": "Imm2", "property": "relaxed structure and formation energy", "method": {"name": "r²SCAN", "program": "dft", "known_error": "On alloys and other crystals with few anions or none in our tests, it missed measured formation enthalpies by 0.05 eV per atom and volumes by 1.5% on average. Its competing phases and elements may have used any of our builds. Put on one zero, their energies agreed within 0.13 meV per atom in nine of ten, but about one magnetic run in fifty ended in another state."}, "notes": ["A learned potential took the relaxation's first steps, and DFT finished it. No distortion of lower symmetry was looked for, except any that an order of spins or orbitals brings, so the crystal may be unstable against one.", "The hull is built from a list of measured and predicted phases of these elements, in the same method. Most of those were relaxed by a learned potential and then loosely by DFT, which in a few left the potential's cell as it was.", "In our tests the cohesive energies of 22 transition metals missed by 0.4 eV per atom on average, and a compound carries its elements' errors in proportion.", "The states at the Fermi level are averaged over about 0.1 eV.", "A label such as Sc1 counts that element's sites, in the structure's order.", "The formation energy is relative to hcp Sc (ferromagnetic in r²SCAN, unlike the real metal; the moments lower that metal by about 40 meV per Sc atom), fcc Cu and trigonal Se.", "Our list of phases has no other structure of this formula, so none was compared."], "caution": "Some of these results are doubtful; see the notes after them.", "values": {"formation_energy_eV_per_atom": -0.773, "energy_above_hull_meV_per_atom": 7, "cohesive_energy_eV_per_atom": 4.5, "band_gap_eV": 0.0, "states_at_fermi_level_per_eV_per_atom": 0.7, "unenhanced_sommerfeld_coefficient_mJ_per_K2_per_mol_of_atoms": 1.65, "density_g_per_cm3": 4.47, "volume_Å3_per_atom": 20.23, "magnetic_order": "ferromagnetic", "kind_of_order_is_decided_in_this_method": false, "net_moment_μB_per_formula_unit": 2.2, "dimensions_of_bonding": 3, "is_polar": true, "nearest_neighbours_Å": {"Sc–Cu": 2.61, "Sc–Se": 2.77}, "neighbours": {"Sc1": "3 Se (2 at 2.89 and 1 at 2.98 Å), 10 Sc (4 at 3.31, 4 at 3.41 and 2 at 3.67 Å) and 2 Cu at 3.33 Å", "Sc2": "2 Cu at 2.69 Å, 3 Se (1 at 2.77 and 2 at 2.83 Å) and 9 Sc at 3.25 to 3.67 Å", "Sc3": "3 Cu (2 at 2.61 and 1 at 2.89 Å), 1 Se at 2.81 Å and 10 Sc at 3.25 to 3.67 Å", "Sc4": "3 Cu (2 at 2.73 and 1 at 3.39 Å), 2 Se at 2.77 Å and 10 Sc at 3.26 to 3.67 Å", "Cu": "9 Sc (7 at 2.61 to 2.89 and 2 at 3.33 to 3.39 Å)", "Se1": "7 Sc (6 at 2.77 and 1 at 2.98 Å)", "Se2": "8 Sc (2 at 2.81, 4 at 2.83 and 2 at 2.89 Å)"}, "shortest_distances_of_other_pairs_Å": {"Cu–Cu": 3.67}, "lowest_mixture_of_other_formulas": [{"formula": "Sc2Cu", "space_group": "Pnma", "share_of_atoms": 0.545, "formation_energy_eV_per_atom": -0.205, "structure_is_by_analogy": true}, {"formula": "ScSe", "space_group": "P6_3/mmc", "share_of_atoms": 0.364, "formation_energy_eV_per_atom": -1.836, "structure_is_by_analogy": true}, {"formula": "Sc", "share_of_atoms": 0.091}], "energy_above_that_mixture_meV_per_atom": 7}, "structure": {"cell": {"a": 3.673, "b": 13.829, "c": 8.764}, "sites": [["Sc", "2a", 0, 0, 0], ["Sc", "4d", 0, 0.1216, 0.4084], ["Sc", "4d", 0, 0.3157, 0.6187], ["Sc", "4d", 0, 0.3626, 0.2539], ["Cu", "4d", 0, 0.2361, 0.9231], ["Se", "2a", 0, 0, 0.6602], ["Se", "2b", 0, 0.5, 0.7543]], "relaxed_in": "r²SCAN", "before_relaxation": {"source": "a guess, made by putting other elements into another crystal's structure, and relaxing or resizing it with learned potentials", "space_group": "Imm2", "cell": {"a": 3.64, "b": 13.984, "c": 8.731}, "sites": [["Sc", "2a", 0, 0, 0], ["Sc", "4d", 0, 0.12, 0.409], ["Sc", "4d", 0, 0.3171, 0.616], ["Sc", "4d", 0, 0.3627, 0.2505], ["Cu", "4d", 0, 0.2388, 0.9201], ["Se", "2a", 0, 0, 0.6595], ["Se", "2b", 0, 0.5, 0.7526]]}}, "notes_on_the_results": {"notes": ["Through its 1 to 3 Se, each Sc shares a face with 0 to 1 Sc, edges with 0 to 2 Sc, and corners with 7 to 16 Sc (Sc–Se–Sc 70 to 145°). That count leaves out Cu.", "The ScSe in the mixture lies 33 meV per atom below a measured form, which is in space group Fm-3m (COD 1537916).", "The relaxed crystal is itself among the listed phases, one built by analogy with a form of Lu₇Cu₂Se₂.", "The magnetic order is undecided, since the lowest states are too close to rank with confidence. DFT often gives a metal weak moments that the real one lacks, so this one's may not be real."]}, "run_times": {"relaxation_and_ground_state": ["The learned potential PET-MAD, first guess at the structure, which DFT may not use (11 atoms): 13 s on 4 vCPUs (AMD EPYC).", "r²SCAN single point, 5 runs (11 atoms): from 16 s (144 k-points, light settings) to 51 s (160 k-points, spin-polarised, light settings) on 4 vCPUs (AMD EPYC), summing to 3.2 min.", "r²SCAN single point, 11 runs (spin-polarised): from 35 s (11 atoms, 144 k-points, light settings) to 3.9 min (22 atoms, 270 k-points) on 16 vCPUs (AMD EPYC), summing to 19 min.", "r²SCAN relaxation, 3 runs (spin-polarised): from 56 s (11 atoms, 216 k-points, 5 steps) to 2.2 min (22 atoms, 120 k-points, 4 steps) on 16 vCPUs (AMD EPYC), summing to 5.3 min.", "r²SCAN single point with band energies (11 atoms, 540 k-points, bands at 205 k-points, spin-polarised): 81 s on 16 vCPUs (AMD EPYC).", "Together these used 7.0 vCPU-hours."]}}